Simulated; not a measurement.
{"formula": "SrLaCuTe3", "space_group": "Cmcm", "property": "electronic permittivity and Born charges", "method": {"name": "HSE06 perturbation theory, with the ions held, on the structure from r²SCAN+rVV10", "program": "dft", "known_error": "In our tests of HSE06 on 19 crystals without moments, the electronic permittivity was typically 2% from the measured one, and at worst 35% too low."}, "notes": ["The indices and the reflectance, at normal incidence, hold well below the gap and above the vibrations, and the polarisability is by Clausius and Mossotti's relation. A single permittivity is a mean over directions, and the single index and the reflectance follow from the mean electronic permittivity. The principal indices are listed lowest first, and the birefringence is their spread.", "Tensors have x along a and y in the plane of a and b, and a Born tensor is that of the atom at its site's listed position, with a row for each direction of the field. An element's sites are numbered in the structure's order.", "The structure's stability wasn't tested in HSE06.", "The values leave out spin–orbit coupling.", "The remaining notes are on the crystal's structure and ground state.", "r²SCAN+rVV10 puts Cu's and Ag's filled d levels too high, so such a compound's gap is typically 0.6 to 1.1 eV too narrow, and can close.", "With spin–orbit coupling a gap in r²SCAN+rVV10 is usually too narrow, so it needn't be nearer the real one than the gap without."], "caution": "Some of these results are doubtful; see the notes after them.", "values": {"electronic_permittivity": 7.48, "refractive_index": 2.73, "principal_refractive_indices": [2.642, 2.775, 2.784], "birefringence": 0.142, "reflectance_below_the_gap": 0.216, "electronic_polarisability_Å3_per_formula_unit": 30.9, "electronic_permittivity_tensor": [[7.7, 0, 0], [0, 6.98, 0], [0, 0, 7.75]], "born_charges_e": [{"site": "Sr", "mean": 2.84, "tensor": [[2.77, 0, 0], [0, 3.27, 0], [0, 0, 2.5]]}, {"site": "La", "mean": 3.93, "tensor": [[4.44, 0, 0], [0, 2.61, 0.46], [0, 0.63, 4.73]]}, {"site": "Cu", "mean": 0.56, "tensor": [[0.69, 0, 0], [0, 0.53, 0], [0, 0, 0.45]]}, {"site": "Te1", "mean": -2.48, "tensor": [[-2.13, 0, 0], [0, -2.08, 0], [0, 0, -3.23]]}, {"site": "Te2", "mean": -2.42, "tensor": [[-2.88, 0, 0], [0, -2.16, 0.36], [0, 0.6, -2.22]]}]}, "structure": {"cell": {"a": 4.43, "b": 14.425, "c": 11.858}, "sites": [["Sr", "4c", 0, 0.2481, 0.25], ["La", "4a", 0, 0, 0], ["Cu", "4c", 0, 0.5302, 0.25], ["Te", "4c", 0, 0.9219, 0.25], ["Te", "8f", 0, 0.3545, 0.5773]], "relaxed_in": "r²SCAN+rVV10", "starting_structure": "a calculated one from the Open Quantum Materials Database"}, "ground_state": {"method": "r²SCAN+rVV10", "program": "dft", "energy_above_hull_meV_per_atom": 39, "magnetic_order": "none"}, "notes_on_the_results": {"notes": ["Those differ slightly, which adds to the error of any difference between the runs, and can by itself fail a check.", "The field's k-mesh was a little too coarse. So HSE06's response is corrected by two thirds of the change that r²SCAN shows from that mesh to a converged one, since HSE06's electronic permittivity changed by about that share in our tests. Uncorrected, the mean electronic permittivity is 7.27.", "Where the gap without exact exchange is narrow or closed, as it is here, HSE06's electronic permittivity can be far off."]}, "run_times": {"this_property": ["HSE06 single point (12 atoms, 24 k-points): 27 s on 16 vCPUs (AMD EPYC).", "HSE06 DFPT permittivity and Born charges with their ground state (12 atoms, 24 k-points): 22 min on 32 vCPUs (AMD EPYC).", "r²SCAN DFPT permittivity and Born charges with their ground state (12 atoms, 24 k-points): 2.2 min on 16 vCPUs (AMD EPYC).", "r²SCAN DFPT permittivity and Born charges with their ground state (12 atoms, 80 k-points, further k-points of its own for the field's response): 82 s on 16 vCPUs (AMD EPYC).", "Together these used 13 vCPU-hours."]}}